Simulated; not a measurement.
{"formula": "InMo3Se3", "space_group": "P6_3/m", "property": "Raman spectrum", "method": {"name": "harmonic modes at Γ, from force constants by perturbation theory in r²SCAN", "program": "The DFT code, with our own scripts for the modes and their symmetries", "known_error": "In our tests on 8 metals, half of 23 measured Raman lines were met within 2.1%, but three were 13 to 15% off."}, "notes": ["Only a few kinds of bond are examined in naming a mode's motion, so it may also stretch others.", "The lines' areas aren't calculated.", "The k-points can move a metal's low modes far: in our tests a denser mesh raised one by half in one metal, and made a large imaginary one real in another."], "caution": "Some of these results are doubtful; see the notes after them.", "values": {"lines_allowed_by_symmetry": 11, "strongest_line_cm-1": null, "strongest_line_percent_of_area": null, "strongest_line_efficiency_1e-9_per_cm_per_sr": null, "total_efficiency_1e-9_per_cm_per_sr": null, "lines": [{"frequency_cm-1": 39, "symmetry": "Ag", "kinetic_energy_and_motion": "Se 76%, Mo 24%"}, {"frequency_cm-1": 40, "symmetry": "E2g", "kinetic_energy_and_motion": "In 100%"}, {"frequency_cm-1": 111, "symmetry": "E1g", "kinetic_energy_and_motion": "Se 87%"}, {"frequency_cm-1": 121, "symmetry": "E2g", "kinetic_energy_and_motion": "Se 98%"}, {"frequency_cm-1": 163, "symmetry": "E2g", "kinetic_energy_and_motion": "Se 84%, Mo 16%"}, {"frequency_cm-1": 198, "symmetry": "Ag", "kinetic_energy_and_motion": "Se 53%, Mo 47%; stretches Mo–Se"}, {"frequency_cm-1": 203, "symmetry": "Ag", "kinetic_energy_and_motion": "Se 70%, Mo 30%; stretches Mo–Se"}, {"frequency_cm-1": 213, "symmetry": "E2g", "kinetic_energy_and_motion": "Mo 95%"}, {"frequency_cm-1": 215, "symmetry": "E1g", "kinetic_energy_and_motion": "Mo 87%; stretches Mo–Se"}, {"frequency_cm-1": 289, "symmetry": "Ag", "kinetic_energy_and_motion": "Mo 99%"}, {"frequency_cm-1": 296, "symmetry": "E2g", "kinetic_energy_and_motion": "Mo 87%; stretches Mo–Se"}], "optical_modes_by_where_symmetry_allows_them": {"Raman": "4Ag + 2E1g + 5E2g", "infrared": "2Au + 4E1u", "neither Raman nor infrared": "3Bg + 4Bu + 2E2u"}}, "structure": {"cell": {"a": 9.049, "c": 4.494}, "sites": [["In", "2c", "1/3", "2/3", 0.25], ["Mo", "6h", 0.0324, 0.182, 0.25], ["Se", "6h", 0.3642, 0.2972, 0.25]], "relaxed_in": "r²SCAN", "starting_structure": "a calculated one from the Materials Project"}, "ground_state": {"method": "r²SCAN", "program": "dft", "energy_above_hull_meV_per_atom": 0, "magnetic_order": "none"}, "notes_on_the_results": {"notes": ["In r²SCAN the crystal has no gap, so any laser would be in resonance.", "A separate calculation of its harmonic spectrum, by frozen waves, found no imaginary mode at its own wavevectors.", "The remaining notes are on the crystal's structure and ground state.", "The ground state's bands, in r²SCAN, touch or overlap only slightly, and that functional can close a real gap."]}, "run_times": {"this_property": ["r²SCAN DFPT Γ-point phonons with their ground state (14 atoms, 396 k-points): 48 min on 16 vCPUs (AMD EPYC)."]}}